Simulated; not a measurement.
{"film": "amorphous In–Ga–Zn oxide (In:Ga:Zn = 1:3:2)", "defect": "an oxygen vacancy", "method": "Plane-wave PAW DFT in VASP 6.6.1, with the potentials In_d, Ga_d_GW, Zn, O and H, at 450 eV, in a periodic amorphous cell of about 72 metal atoms, made self-consistent at the one k-point (¼, ¼, ¼). Each run begins with a rough one in PBEsol, which in a charged cell gives a BRMIX warning, as it starts from neutral atoms. Every run is a single point at a structure that r²SCAN relaxed in our DFT code, in a cell that a learned potential had quenched. A defect's structure is a minimum from a search about one site. It needn't be the lowest there, nor its charge the stable one. The cell has one defect for about 100 O, and a uniform background cancels any charge. Its O are matched to the perfect film's by the least movement, which also names any vacant site, and a distance from the defect is from the nearest of that site and its H. The O K edge is the absorption of X-rays by one O's 1s electron, in the dipole approximation, as the mean of three polarisations. The cell is made self-consistent, without spin, with a whole 1s electron or half of one taken from that O and from the cell, in the meta-GGA r²SCAN or LAK. With that density held, the empty levels are found at four special k-points. A line's energy is its level, plus the cost in total energy of the whole hole in the same functional, plus one constant for each method, which puts crystalline ZnO's highest peak at 537.6 eV, the median of seven published spectra, which span 1.1 eV. Lines are Gaussians, 1 eV wide at half height, and there are no vibrations or excitations of a second electron. Everything is for 528 to 548 eV. The edge is where the cross-section first reaches 0.25 Mb, the mean energy is weighted by it, and a peak is a maximum that stands out by 3% of the highest. An initial-state shift is the depth of r²SCAN's 1s level with no hole, less the mean in the perfect cell. For that, the levels of the half of the atoms that lie furthest from the defect are aligned with the perfect cell's. The O is the hydroxyl's, or at a vacancy the one within 4 Å whose level the vacancy changes most, up or down. It's compared with the O at the same site of the perfect film. A film's spectrum would be the mean over all its O. The initial-state shifts aren't corrected for the charged defect's periodic images or background. In, Ga and Zn count as bonded to O within 2.65, 2.35 and 2.5 Å, and to H within 2.45, 2.2 and 2.25, and H to O within 1.3.", "film's_making": "The film is modelled by 8 cubic, periodic and stoichiometric cells of 168 atoms, with no surface and no hydrogen of their own. A learned potential cooled each from a melt, at 10 K/ps from 1,900 to 700 K, at no pressure. r²SCAN relaxed the cells to zero pressure, though a cube keeps a shear stress of about 1 GPa, and aged them: it put a vacancy (neutral, and +2) or a proton at each O, or a hydride beside each metal atom, relaxed, undid that and relaxed again, and kept any form that was over 0.04 eV lower with no O–O or metal–metal bond. A wider search can still find lower ones. A sputtered or ALD film isn't made so, and its structure may differ.", "known_errors": "At three sites in r²SCAN with a whole hole, a 3×3×3 mesh in place of the four k-points changed the cross-section by 1% on average, and moved the edge and peaks by at most 0.1 eV, though a faint peak can come or go. No larger cell was tried, and no second code has repeated a spectrum.", "lab_check": "Six measured peaks of crystalline β-Ga₂O₃, In₂O₃ and Mg(OH)₂ were compared with our nearest ones. On the scale that we had fixed beforehand, from the highest peaks of ZnO and MgO, r²SCAN's with a whole hole were 1.0 eV off on average, or 30% of the peaks' spacing, which misses our bar of 15%. That matched different peaks of MgO, so after seeing the spectra we set the scale here on ZnO alone. On it the miss is 0.5 eV (15%) with a whole hole in either functional, which is no fresh test. Half a hole does as well on the oxides, but gives no separate first peak in the hydroxide. The heights weren't checked, and we found no measured spectrum of a film like these or of a defect.", "series": "O K edges: oxygen vacancies in amorphous In–Ga–Zn oxide (In:Ga:Zn = 1:3:2)", "cell": {"name": "cell 3, site 142", "atoms_with_no_defect": "In12 Ga36 Zn24 O96", "side_Å": 12.78, "film's_density_g/cm³": 5.48}, "charge": "+2", "metals_about_the_vacant_site_in_the_perfect_film": "In2GaZn", "atoms_within_4_Å_of_the_defect_or_described_below,_by_their_numbers_in_this_cell,_xyz_in_Å": "the vacant site: 0.00 0.00 0.00; O 115: 0.90 -1.42 -0.88; Ga 28: -0.78 -1.93 -0.31; In 9: 1.83 0.47 -1.31; O 127: -2.26 -0.91 -0.04; O 114: -1.39 2.04 0.44; Zn 48: -2.24 0.83 -0.85; In 11: -0.64 1.05 2.36; O 129: 0.93 2.43 -1.19; O 83: 2.88 0.43 0.50; O 149: -0.49 -2.81 1.26; O 122: -1.95 0.28 -2.69; O 152: 1.02 2.34 2.21; O 125: 1.04 -0.08 3.21; O 102: -2.14 -0.31 2.68; O 95: 1.05 0.51 -3.30; Ga 21: -0.54 3.48 -0.64; O 82: -1.01 -3.06 -1.86; Ga 17: -3.32 -1.17 1.54; In 4: -0.62 1.79 -3.49; Zn 54: -1.74 -1.60 -3.21; In 5: 1.22 -3.21 -2.03; In 6: 1.46 -3.37 1.56", "about_this_form": ["The film doesn't go back once this defect is undone, so its changes include a lasting rearrangement."], "O": "atom 82", "is": "the most changed O within 4 Å", "neighbours_(and_how_many_O_each_metal_has)": "Ga at 1.94 Å (4 O), Ga at 1.94 Å (4 O), Zn at 2.11 Å (4 O), In at 2.24 Å (5 O)", "from_the_defect_Å": 3.72, "in_the_perfect_film": "Ga at 1.82 Å (4 O), Zn at 1.98 Å (5 O), In at 2.05 Å (5 O)", "moved_from_there_Å": 0.8, "initial-state_shift_in_r²SCAN_eV": 0.88, "of_which_the_change_from_the_perfect_film_eV": 0.98, "absorption_in_the_perfect_film": {"cross-section_in_Mb_at_every_0.5_eV_from_528_eV": {"r²SCAN, whole hole": "0.00 0.00 0.00 0.00 0.00 0.01 0.05 0.12 0.23 0.38 0.57 0.71 0.81 0.93 1.06 1.18 1.09 0.86 0.76 0.82 0.84 0.69 0.53 0.43 0.37 0.37 0.36 0.37 0.38 0.41 0.43 0.43 0.38 0.31 0.29 0.34 0.41 0.43 0.45 0.43 0.38", "r²SCAN, half a hole": "0.00 0.00 0.00 0.00 0.01 0.02 0.07 0.14 0.24 0.38 0.51 0.57 0.63 0.79 1.04 1.25 1.20 1.02 1.03 1.17 1.11 0.91 0.72 0.57 0.51 0.48 0.47 0.47 0.48 0.52 0.57 0.54 0.43 0.35 0.37 0.43 0.46 0.49 0.49 0.44 0.41", "LAK, whole hole": "0.00 0.00 0.00 0.00 0.00 0.01 0.06 0.13 0.24 0.40 0.58 0.70 0.80 0.93 1.08 1.16 1.03 0.80 0.71 0.80 0.82 0.68 0.52 0.41 0.35 0.35 0.34 0.35 0.37 0.39 0.41 0.42 0.37 0.31 0.29 0.35 0.41 0.43 0.44 0.42 0.38"}, "peaks_in_eV_(and_Mb)": {"r²SCAN, whole hole": "535.5 (1.18), 537.8 (0.86), 543.2 (0.43), 547.1 (0.45)", "r²SCAN, half a hole": "535.6 (1.27), 537.6 (1.18), 543.1 (0.57), 546.7 (0.50)", "LAK, whole hole": "535.4 (1.16), 537.8 (0.84), 543.3 (0.42), 547.0 (0.44)"}, "edge_eV": {"r²SCAN, whole hole": 532.09, "r²SCAN, half a hole": 532.04, "LAK, whole hole": 532.02}, "mean_energy_eV": {"r²SCAN, whole hole": 538.63, "r²SCAN, half a hole": 538.92, "LAK, whole hole": 538.59}}, "absorption_with_the_defect": {"cross-section_in_Mb_at_every_0.5_eV_from_528_eV": {"r²SCAN, whole hole": "0.00 0.00 0.00 0.00 0.00 0.00 0.00 0.02 0.05 0.14 0.35 0.76 1.14 1.25 1.27 1.24 1.06 0.89 0.88 0.86 0.87 0.83 0.69 0.62 0.49 0.37 0.34 0.32 0.30 0.31 0.33 0.36 0.39 0.39 0.41 0.43 0.43 0.39 0.34 0.32 0.31", "r²SCAN, half a hole": "0.00 0.00 0.00 0.00 0.00 0.00 0.01 0.04 0.09 0.18 0.34 0.64 0.89 1.03 1.20 1.29 1.17 1.10 1.07 1.11 1.17 1.09 1.04 0.92 0.68 0.55 0.49 0.42 0.39 0.39 0.41 0.45 0.46 0.47 0.50 0.52 0.50 0.44 0.39 0.36 0.34", "LAK, whole hole": "0.00 0.00 0.00 0.00 0.00 0.00 0.00 0.02 0.06 0.16 0.40 0.81 1.12 1.23 1.29 1.23 1.01 0.84 0.79 0.78 0.82 0.76 0.65 0.60 0.48 0.37 0.34 0.33 0.30 0.31 0.32 0.35 0.38 0.38 0.40 0.41 0.41 0.37 0.33 0.31 0.29"}, "peaks_in_eV_(and_Mb)": {"r²SCAN, whole hole": "535.0 (1.27), 545.7 (0.43)", "r²SCAN, half a hole": "535.4 (1.29), 537.9 (1.17), 545.5 (0.52)", "LAK, whole hole": "535.1 (1.29), 538.1 (0.82), 545.7 (0.42)"}, "edge_eV": {"r²SCAN, whole hole": 532.82, "r²SCAN, half a hole": 532.78, "LAK, whole hole": 532.74}, "mean_energy_eV": {"r²SCAN, whole hole": 538.57, "r²SCAN, half a hole": 538.91, "LAK, whole hole": 538.52}}, "change_from_the_perfect_film_eV": {"edge": {"r²SCAN, whole hole": 0.73, "r²SCAN, half a hole": 0.74, "LAK, whole hole": 0.72}, "mean energy": {"r²SCAN, whole hole": -0.05, "r²SCAN, half a hole": -0.01, "LAK, whole hole": -0.07}}, "run_times": ["r²SCAN ground state, with core levels and field gradients, in VASP, 2 runs (167 to 168 atoms): 757 to 878 s each on 16 vCPUs (AMD EPYC, Intel Xeon).", "r²SCAN single point with a core hole, and its absorption at that density, in VASP, 2 runs (167 to 168 atoms): 1,969 to 2,128 s each on 16 vCPUs (AMD EPYC).", "r²SCAN single point with half a core hole, and its absorption at that density, in VASP, 2 runs (167 to 168 atoms): 1,590 to 2,543 s each on 16 vCPUs (AMD EPYC, Intel Xeon).", "LAK single point with a core hole, and its absorption at that density, in VASP, 2 runs (167 to 168 atoms): 1,405 to 2,698 s each on 16 vCPUs (AMD EPYC).", "LAK ground state, with core levels and field gradients, in VASP, 2 runs (167 to 168 atoms): 656 to 956 s each on 16 vCPUs (AMD EPYC)."]}